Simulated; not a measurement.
{"material": "amorphous Ge₀.₈Ta₀.₂O₂.₁ on 4H-SiC", "family": "amorphous insulators on GaN and silicon carbide", "design": {"channel": "4H-SiC", "host": "Ge", "guest": "Ta", "share": 0.2, "nitrogen": 0}, "what": "one periodic stack of amorphous Ge₀.₈Ta₀.₂O₂.₁ and 4H-SiC(0001), with two interfaces", "formula": "Ta6C120Ge24H24O75Si120", "method": "Quenched from the melt with the learned potential PET-MAD, and partly relaxed in r²SCAN with the channel's inner planes held. The barriers use this stack's line-up, HSE06 edges for the channel, and dielectric-dependent PBE0 edges for the vibrating glass. The channel is two mirrored halves, whose backs are capped with hydrogen and face each other across a gap.", "check_against_measurements": {"summary": "Barriers for holes were compared with 18 photoemission values from three groups, mostly of simple oxides on GaN. A change of insulator within one group's values was 0.63 eV off, against 1.03 eV for predicting no change, but among the metal oxides alone it was hardly better than predicting no change. Barriers for electrons failed the same check (1.6 eV off, no better than no change), and oxynitrides, the interface's own dipole and the other properties are unchecked.", "properties": {"barrier for holes": {"bar": "missed, with an error in a change of 0.63 eV, where 0.5 was allowed and predicting no change gives 1.03", "least_change_taken_as_resolved": "0.65 eV"}}, "failed": {"barrier for electrons": "an error in a change of 1.63 eV, against a bar of 0.50 and 1.60 for predicting no change"}}, "known_limit": "Against 12 measured cases on GaN and SiC, ten of this method's conduction edges were within about 0.8 eV, as often high as low. MgO's was about 3 eV too low, and that of an oxide of Al and Ti 1.5 eV too high. So a change in the barrier for electrons between insulators was no better than predicting none.", "caveats": ["By our own rule, a cell is partly crystallised if its cations' strongest Bragg peak is over half a perfect crystal's. Glassy ones have 0.15 to 0.4 of it, and some lie between.", "The hybrid's gaps of these glasses can miss those of real films by about 2 eV either way. Silica's is 9.9 eV against a measured 8.9 (Afanas'ev and Stesmans, 2000), and MgO's barriers on GaN are 2.3 eV for holes and 0.1 for electrons, against a measured 1.2 and 2.8 (Supardan and colleagues, 2019)."], "quench_ps": 13.8, "partly_crystallised": false, "strongest_bragg_peak_of_the_cations": 0.217, "barriers_ev": {"electrons": 0.553, "holes": 3.054}, "r2scan_gap_at_one_k_point_ev": 2.839, "largest_force_left_ev_angstrom": 0.055, "structure_from_learned_potential": {"lattice_angstrom": [[9.228, 5.328, 0.0], [-9.228, 5.328, 0.0], [0.0, 0.0, 45.401]], "sites_fractional": [["Si", 0.9977, 0.4997, 0.6033], ["Si", 0.1677, 0.8361, 0.6018], ["Si", 0.0011, 0.9971, 0.6043], ["Si", 0.181, 0.3316, 0.6052], ["Si", 0.322, 0.6575, 0.6055], ["Si", 0.3347, 0.1605, 0.6042], ["Si", 0.5038, 0.5031, 0.6035], ["Si", 0.6621, 0.8377, 0.6065], ["Si", 0.5019, 0.0022, 0.6013], ["Si", 0.669, 0.3396, 0.6036], ["Si", 0.8369, 0.6695, 0.6015], ["Si", 0.8356, 0.1706, 0.6038], ["C", 0.164, 0.6662, 0.5898], ["C", 0.3352, 0.9995, 0.5882], ["C", 0.1682, 0.1625, 0.5902], ["C", 0.3362, 0.5012, 0.5898], ["C", 0.4943, 0.8285, 0.5909], ["C", 0.4987, 0.3324, 0.5903], ["C", 0.6688, 0.6725, 0.5909], ["C", 0.8327, 0.0003, 0.5915], ["C", 0.6701, 0.1714, 0.5893], ["C", 0.8339, 0.5013, 0.5883], ["C", 0.0014, 0.8348, 0.5883], ["C", 0.0082, 0.3348, 0.5917], ["Si", 0.1663, 0.6665, 0.5482], ["Si", 0.3335, 0.0002, 0.5475], ["Si", 0.1669, 0.166, 0.5486], ["Si", 0.3335, 0.5002, 0.5484], ["Si", 0.4986, 0.8314, 0.5488], ["Si", 0.4994, 0.3328, 0.5485], ["Si", 0.6667, 0.6684, 0.5487], ["Si", 0.8328, 0.9996, 0.549], ["Si", 0.6675, 0.168, 0.5481], ["Si", 0.8334, 0.5, 0.5476], ["Si", 0.0003, 0.8338, 0.5475], ["Si", 0.002, 0.3335, 0.549], ["C", 0.1667, 0.5, 0.5344], ["C", 0.3333, 0.8333, 0.5344], ["C", 0.1667, 1.0, 0.5344], ["C", 0.3333, 0.3333, 0.5344], ["C", 0.5, 0.6667, 0.5344], ["C", 0.5, 0.1667, 0.5344], ["C", 0.6667, 0.5, 0.5344], ["C", 0.8333, 0.8333, 0.5344], ["C", 0.6667, 1.0, 0.5344], ["C", 0.8333, 0.3333, 0.5344], ["C", 0.0, 0.6667, 0.5344], ["C", 0.0, 0.1667, 0.5344], ["Si", 0.1667, 0.5, 0.4927], ["Si", 0.3333, 0.8333, 0.4927], ["Si", 0.1667, 1.0, 0.4927], ["Si", 0.3333, 0.3333, 0.4927], ["Si", 0.5, 0.6667, 0.4927], ["Si", 0.5, 0.1667, 0.4927], ["Si", 0.6667, 0.5, 0.4927], ["Si", 0.8333, 0.8333, 0.4927], ["Si", 0.6667, 1.0, 0.4927], ["Si", 0.8333, 0.3333, 0.4927], ["Si", 0.0, 0.6667, 0.4927], ["Si", 0.0, 0.1667, 0.4927], ["C", 0.1667, 0.6667, 0.4788], ["C", 0.3333, 0.0, 0.4788], ["C", 0.1667, 0.1667, 0.4788], ["C", 0.3333, 0.5, 0.4788], ["C", 0.5, 0.8333, 0.4788], ["C", 0.5, 0.3333, 0.4788], ["C", 0.6667, 0.6667, 0.4788], ["C", 0.8333, 0.0, 0.4788], ["C", 0.6667, 0.1667, 0.4788], ["C", 0.8333, 0.5, 0.4788], ["C", 0.0, 0.8333, 0.4788], ["C", 0.0, 0.3333, 0.4788], ["Si", 0.1667, 0.6667, 0.4372], ["Si", 0.3333, 0.0, 0.4372], ["Si", 0.1667, 0.1667, 0.4372], ["Si", 0.3333, 0.5, 0.4372], ["Si", 0.5, 0.8333, 0.4372], ["Si", 0.5, 0.3333, 0.4372], ["Si", 0.6667, 0.6667, 0.4372], ["Si", 0.8333, 0.0, 0.4372], ["Si", 0.6667, 0.1667, 0.4372], ["Si", 0.8333, 0.5, 0.4372], ["Si", 0.0, 0.8333, 0.4372], ["Si", 0.0, 0.3333, 0.4372], ["C", 1.0, 0.5, 0.4235], ["C", 0.1667, 0.8333, 0.4235], ["C", 0.0, 0.0, 0.4235], ["C", 0.1667, 0.3333, 0.4235], ["C", 0.3333, 0.6667, 0.4235], ["C", 0.3333, 0.1667, 0.4235], ["C", 0.5, 0.5, 0.4235], ["C", 0.6667, 0.8333, 0.4235], ["C", 0.5, 1.0, 0.4235], ["C", 0.6667, 0.3333, 0.4235], ["C", 0.8333, 0.6667, 0.4235], ["C", 0.8333, 0.1667, 0.4235], ["Si", 1.0, 0.5, 0.3818], ["Si", 0.1667, 0.8333, 0.3818], ["Si", 0.0, 0.0, 0.3818], ["Si", 0.1667, 0.3333, 0.3818], ["Si", 0.3333, 0.6667, 0.3818], ["Si", 0.3333, 0.1667, 0.3818], ["Si", 0.5, 0.5, 0.3818], ["Si", 0.6667, 0.8333, 0.3818], ["Si", 0.5, 1.0, 0.3818], ["Si", 0.6667, 0.3333, 0.3818], ["Si", 0.8333, 0.6667, 0.3818], ["Si", 0.8333, 0.1667, 0.3818], ["C", 0.1667, 0.6667, 0.3679], ["C", 0.3333, 0.0, 0.3679], ["C", 0.1667, 0.1667, 0.3679], ["C", 0.3333, 0.5, 0.3679], ["C", 0.5, 0.8333, 0.3679], ["C", 0.5, 0.3333, 0.3679], ["C", 0.6667, 0.6667, 0.3679], ["C", 0.8333, 0.0, 0.3679], ["C", 0.6667, 0.1667, 0.3679], ["C", 0.8333, 0.5, 0.3679], ["C", 0.0, 0.8333, 0.3679], ["C", 0.0, 0.3333, 0.3679], ["H", 0.1667, 0.6667, 0.3443], ["H", 0.3333, 0.0, 0.3443], ["H", 0.1667, 0.1667, 0.3443], ["H", 0.3333, 0.5, 0.3443], ["H", 0.5, 0.8333, 0.3443], ["H", 0.5, 0.3333, 0.3443], ["H", 0.6667, 0.6667, 0.3443], ["H", 0.8333, 0.0, 0.3443], ["H", 0.6667, 0.1667, 0.3443], ["H", 0.8333, 0.5, 0.3443], ["H", 0.0, 0.8333, 0.3443], ["H", 0.0, 0.3333, 0.3443], ["Si", 0.0043, 0.5054, 0.9999], ["Si", 0.1712, 0.8415, 0.0013], ["Si", 0.0037, 0.006, 0.0012], ["Si", 0.171, 0.3395, 0.0017], ["Si", 0.3342, 0.6724, 0.9992], ["Si", 0.3364, 0.1718, 0.0017], ["Si", 0.5018, 0.5024, 0.0009], ["Si", 0.6747, 0.8398, 0.9991], ["Si", 0.5019, 0.0055, 0.9993], ["Si", 0.6672, 0.3401, 0.9985], ["Si", 0.8331, 0.671, 0.0004], ["Si", 0.8408, 0.1723, 0.9988], ["C", 0.169, 0.6722, 0.014], ["C", 0.3374, 0.0051, 0.0152], ["C", 0.1695, 0.1713, 0.0148], ["C", 0.3362, 0.5067, 0.0137], ["C", 0.5044, 0.8381, 0.0119], ["C", 0.5024, 0.3366, 0.0148], ["C", 0.668, 0.6714, 0.0142], ["C", 0.8368, 0.0056, 0.0142], ["C", 0.6716, 0.1723, 0.0115], ["C", 0.8359, 0.5044, 0.0129], ["C", 0.0015, 0.8374, 0.0136], ["C", 0.0026, 0.3384, 0.0142], ["Si", 0.167, 0.6674, 0.0555], ["Si", 0.3343, 0.0008, 0.056], ["Si", 0.167, 0.1673, 0.056], ["Si", 0.3338, 0.5014, 0.0554], ["Si", 0.5008, 0.8341, 0.0547], ["Si", 0.5006, 0.3337, 0.0558], ["Si", 0.6668, 0.6676, 0.0555], ["Si", 0.8336, 0.001, 0.0555], ["Si", 0.6676, 0.1678, 0.0545], ["Si", 0.8335, 0.5005, 0.055], ["Si", 1.0, 0.8339, 0.0555], ["Si", 0.9999, 0.3339, 0.0555], ["C", 0.1667, 0.5, 0.0692], ["C", 0.3333, 0.8333, 0.0692], ["C", 0.1667, 1.0, 0.0692], ["C", 0.3333, 0.3333, 0.0692], ["C", 0.5, 0.6667, 0.0692], ["C", 0.5, 0.1667, 0.0692], ["C", 0.6667, 0.5, 0.0692], ["C", 0.8333, 0.8333, 0.0692], ["C", 0.6667, 1.0, 0.0692], ["C", 0.8333, 0.3333, 0.0692], ["C", 0.0, 0.6667, 0.0692], ["C", 0.0, 0.1667, 0.0692], ["Si", 0.1667, 0.5, 0.1109], ["Si", 0.3333, 0.8333, 0.1109], ["Si", 0.1667, 1.0, 0.1109], ["Si", 0.3333, 0.3333, 0.1109], ["Si", 0.5, 0.6667, 0.1109], ["Si", 0.5, 0.1667, 0.1109], ["Si", 0.6667, 0.5, 0.1109], ["Si", 0.8333, 0.8333, 0.1109], ["Si", 0.6667, 1.0, 0.1109], ["Si", 0.8333, 0.3333, 0.1109], ["Si", 0.0, 0.6667, 0.1109], ["Si", 0.0, 0.1667, 0.1109], ["C", 0.1667, 0.6667, 0.1248], ["C", 0.3333, 0.0, 0.1248], ["C", 0.1667, 0.1667, 0.1248], ["C", 0.3333, 0.5, 0.1248], ["C", 0.5, 0.8333, 0.1248], ["C", 0.5, 0.3333, 0.1248], ["C", 0.6667, 0.6667, 0.1248], ["C", 0.8333, 0.0, 0.1248], ["C", 0.6667, 0.1667, 0.1248], ["C", 0.8333, 0.5, 0.1248], ["C", 0.0, 0.8333, 0.1248], ["C", 0.0, 0.3333, 0.1248], ["Si", 0.1667, 0.6667, 0.1664], ["Si", 0.3333, 0.0, 0.1664], ["Si", 0.1667, 0.1667, 0.1664], ["Si", 0.3333, 0.5, 0.1664], ["Si", 0.5, 0.8333, 0.1664], ["Si", 0.5, 0.3333, 0.1664], ["Si", 0.6667, 0.6667, 0.1664], ["Si", 0.8333, 0.0, 0.1664], ["Si", 0.6667, 0.1667, 0.1664], ["Si", 0.8333, 0.5, 0.1664], ["Si", 0.0, 0.8333, 0.1664], ["Si", 0.0, 0.3333, 0.1664], ["C", 1.0, 0.5, 0.1801], ["C", 0.1667, 0.8333, 0.1801], ["C", 0.0, 0.0, 0.1801], ["C", 0.1667, 0.3333, 0.1801], ["C", 0.3333, 0.6667, 0.1801], ["C", 0.3333, 0.1667, 0.1801], ["C", 0.5, 0.5, 0.1801], ["C", 0.6667, 0.8333, 0.1801], ["C", 0.5, 1.0, 0.1801], ["C", 0.6667, 0.3333, 0.1801], ["C", 0.8333, 0.6667, 0.1801], ["C", 0.8333, 0.1667, 0.1801], ["Si", 1.0, 0.5, 0.2218], ["Si", 0.1667, 0.8333, 0.2218], ["Si", 0.0, 0.0, 0.2218], ["Si", 0.1667, 0.3333, 0.2218], ["Si", 0.3333, 0.6667, 0.2218], ["Si", 0.3333, 0.1667, 0.2218], ["Si", 0.5, 0.5, 0.2218], ["Si", 0.6667, 0.8333, 0.2218], ["Si", 0.5, 1.0, 0.2218], ["Si", 0.6667, 0.3333, 0.2218], ["Si", 0.8333, 0.6667, 0.2218], ["Si", 0.8333, 0.1667, 0.2218], ["C", 0.1667, 0.6667, 0.2357], ["C", 0.3333, 0.0, 0.2357], ["C", 0.1667, 0.1667, 0.2357], ["C", 0.3333, 0.5, 0.2357], ["C", 0.5, 0.8333, 0.2357], ["C", 0.5, 0.3333, 0.2357], ["C", 0.6667, 0.6667, 0.2357], ["C", 0.8333, 0.0, 0.2357], ["C", 0.6667, 0.1667, 0.2357], ["C", 0.8333, 0.5, 0.2357], ["C", 0.0, 0.8333, 0.2357], ["C", 0.0, 0.3333, 0.2357], ["H", 0.1667, 0.6667, 0.2593], ["H", 0.3333, 0.0, 0.2593], ["H", 0.1667, 0.1667, 0.2593], ["H", 0.3333, 0.5, 0.2593], ["H", 0.5, 0.8333, 0.2593], ["H", 0.5, 0.3333, 0.2593], ["H", 0.6667, 0.6667, 0.2593], ["H", 0.8333, 0.0, 0.2593], ["H", 0.6667, 0.1667, 0.2593], ["H", 0.8333, 0.5, 0.2593], ["H", 0.0, 0.8333, 0.2593], ["H", 0.0, 0.3333, 0.2593], ["O", 0.996, 0.6771, 0.6784], ["O", 0.4392, 0.9681, 0.8441], ["Ge", 0.5924, 0.1875, 0.7601], ["Ge", 0.3803, 0.4022, 0.6642], ["O", 0.6268, 0.7551, 0.8437], ["Ge", 0.5993, 0.3119, 0.6949], ["O", 0.0861, 0.1803, 0.9138], ["O", 0.0711, 0.8074, 0.862], ["O", 0.0063, 0.0989, 0.8582], ["O", 0.2221, 0.8657, 0.8087], ["O", 0.6434, 0.9678, 0.8125], ["O", 0.0151, 0.5098, 0.9636], ["O", 0.3448, 0.5086, 0.6879], ["O", 0.684, 0.3716, 0.639], ["Ta", 0.5873, 0.9511, 0.6723], ["O", 0.179, 0.9356, 0.6886], ["O", 0.8199, 0.1688, 0.6395], ["O", 0.5474, 0.8341, 0.7064], ["O", 0.0597, 0.3502, 0.6799], ["O", 0.4343, 0.3109, 0.6879], ["Ta", 0.7664, 0.0625, 0.7827], ["Ge", 0.7797, 0.782, 0.9395], ["O", 0.3954, 0.1808, 0.8557], ["Ge", 0.6336, 0.728, 0.7592], ["Ge", 0.3337, 0.0135, 0.9491], ["O", 0.3749, 0.8648, 0.6771], ["O", 0.6304, 0.2184, 0.8973], ["O", 0.2216, 0.4009, 0.8645], ["Ge", 0.1169, 0.7245, 0.833], ["O", 0.7663, 0.2397, 0.7742], ["Ge", 0.0688, 0.2515, 0.8804], ["O", 0.3329, 0.1627, 0.9654], ["O", 0.6416, 0.8564, 0.6427], ["O", 0.7995, 0.5389, 0.9147], ["O", 0.8563, 0.6753, 0.6375], ["Ge", 0.8272, 0.6856, 0.7113], ["Ge", 0.8768, 0.2495, 0.6745], ["O", 0.699, 0.8544, 0.9628], ["O", 0.6713, 0.6449, 0.731], ["O", 0.4752, 0.1619, 0.7901], ["Ta", 0.5505, 0.8787, 0.8526], ["O", 0.6312, 0.6477, 0.9204], ["Ge", 0.758, 0.2161, 0.8741], ["Ge", 0.2618, 0.5767, 0.8761], ["O", 0.7011, 0.0285, 0.8729], ["O", 0.171, 0.8564, 0.6377], ["Ge", 0.4426, 0.8373, 0.7363], ["O", 0.968, 0.5891, 0.8127], ["Ge", 0.1665, 0.6045, 0.9408], ["O", 0.7185, 0.5219, 0.6882], ["O", 0.469, 0.3371, 0.9097], ["O", 0.9183, 0.8356, 0.913], ["Ge", 0.2037, 0.5329, 0.6751], ["Ge", 0.0257, 0.1793, 0.9489], ["Ge", 0.4535, 0.1855, 0.8914], ["O", 0.4296, 0.7358, 0.8811], ["Ta", 0.9696, 0.6955, 0.8972], ["O", 0.9301, 0.2897, 0.8885], ["Ge", 0.0118, 0.8476, 0.6624], ["O", 0.5047, 0.0145, 0.6368], ["O", 0.1841, 0.8595, 0.9651], ["O", 0.4621, 0.7157, 0.7599], ["O", 0.7634, 0.0884, 0.6929], ["O", 0.8666, 0.1758, 0.9624], ["O", 0.2171, 0.6442, 0.8448], ["O", 0.6487, 0.6388, 0.79], ["O", 0.8207, 0.6738, 0.9643], ["O", 0.803, 0.3589, 0.686], ["O", 0.9505, 0.1332, 0.7996], ["Ge", 0.139, 0.7622, 0.7107], ["O", 0.4855, 0.0088, 0.9632], ["O", 0.7525, 0.2939, 0.8398], ["O", 0.6595, 0.3565, 0.963], ["O", 0.9074, 0.8587, 0.818], ["O", 0.5043, 0.4926, 0.9656], ["O", 0.2815, 0.6231, 0.6406], ["O", 0.333, 0.0275, 0.9111], ["O", 0.9804, 0.716, 0.7328], ["O", 0.3215, 0.6756, 0.963], ["O", 0.7252, 0.561, 0.8428], ["O", 0.1952, 0.1014, 0.8134], ["Ge", 0.0176, 0.0462, 0.8227], ["Ta", 0.348, 0.0602, 0.8209], ["O", 0.177, 0.62, 0.7046], ["O", 0.2857, 0.8488, 0.7373], ["O", 0.1271, 0.7173, 0.9185], ["O", 0.0036, 0.982, 0.64], ["Ge", 0.7335, 0.7081, 0.8234], ["Ge", 0.3448, 0.0043, 0.663], ["Ge", 0.8375, 0.4848, 0.8393], ["O", 0.522, 0.1217, 0.6853], ["O", 0.1678, 0.3342, 0.9656], ["O", 0.0061, 0.0169, 0.9647], ["O", 0.5968, 0.3062, 0.7343], ["Ge", 0.8425, 0.5156, 0.6593], ["O", 0.8781, 0.8351, 0.6884], ["O", 0.9784, 0.4926, 0.6391], ["O", 0.2229, 0.3263, 0.64], ["Ta", 0.6166, 0.4693, 0.9344], ["O", 0.3406, 0.1435, 0.6402], ["O", 0.7635, 0.9157, 0.7592], ["O", 0.5684, 0.0112, 0.7534], ["O", 0.9417, 0.5357, 0.8714], ["O", 0.1898, 0.5122, 0.9117], ["O", 0.5158, 0.5128, 0.6392]]}, "structure_after_r2scan": {"lattice_angstrom": [[9.228, 5.328, 0.0], [-9.228, 5.328, 0.0], [0.0, 0.0, 45.401]], "sites_fractional": [["Si", 0.9968, 0.4983, 0.6032], ["Si", 0.167, 0.8339, 0.6021], ["Si", 0.0, 0.9958, 0.6039], ["Si", 0.1773, 0.3303, 0.6048], ["Si", 0.3221, 0.6579, 0.6052], ["Si", 0.3335, 0.1592, 0.6042], ["Si", 0.5015, 0.5007, 0.6034], ["Si", 0.6631, 0.8352, 0.6052], ["Si", 0.4978, 0.9971, 0.6021], ["Si", 0.6674, 0.338, 0.6033], ["Si", 0.836, 0.6674, 0.6013], ["Si", 0.8336, 0.1683, 0.6039], ["C", 0.1631, 0.6647, 0.5898], ["C", 0.3339, 0.9976, 0.5885], ["C", 0.1672, 0.1618, 0.5903], ["C", 0.3344, 0.5, 0.5899], ["C", 0.4944, 0.8273, 0.5907], ["C", 0.4974, 0.3311, 0.5902], ["C", 0.6678, 0.6696, 0.5907], ["C", 0.8327, 0.9999, 0.5911], ["C", 0.6664, 0.1676, 0.5902], ["C", 0.8332, 0.4995, 0.5882], ["C", 0.0007, 0.8331, 0.5884], ["C", 0.0054, 0.3329, 0.5916], ["Si", 0.1661, 0.6663, 0.5482], ["Si", 0.3334, 0.9998, 0.5476], ["Si", 0.1668, 0.1658, 0.5486], ["Si", 0.3333, 0.5001, 0.5484], ["Si", 0.4984, 0.8313, 0.5486], ["Si", 0.499, 0.3324, 0.5485], ["Si", 0.6666, 0.6676, 0.5485], ["Si", 0.8331, 0.9998, 0.5488], ["Si", 0.6665, 0.167, 0.5484], ["Si", 0.8334, 0.4999, 0.5475], ["Si", 0.0003, 0.8335, 0.5476], ["Si", 0.0015, 0.3331, 0.5489], ["C", 0.1667, 0.5, 0.5344], ["C", 0.3333, 0.8333, 0.5344], ["C", 0.1667, 1.0, 0.5344], ["C", 0.3333, 0.3333, 0.5344], ["C", 0.5, 0.6667, 0.5344], ["C", 0.5, 0.1667, 0.5344], ["C", 0.6667, 0.5, 0.5344], ["C", 0.8333, 0.8333, 0.5344], ["C", 0.6667, 1.0, 0.5344], ["C", 0.8333, 0.3333, 0.5344], ["C", 0.0, 0.6667, 0.5344], ["C", 0.0, 0.1667, 0.5344], ["Si", 0.1667, 0.5, 0.4927], ["Si", 0.3333, 0.8333, 0.4927], ["Si", 0.1667, 1.0, 0.4927], ["Si", 0.3333, 0.3333, 0.4927], ["Si", 0.5, 0.6667, 0.4927], ["Si", 0.5, 0.1667, 0.4927], ["Si", 0.6667, 0.5, 0.4927], ["Si", 0.8333, 0.8333, 0.4927], ["Si", 0.6667, 1.0, 0.4927], ["Si", 0.8333, 0.3333, 0.4927], ["Si", 0.0, 0.6667, 0.4927], ["Si", 0.0, 0.1667, 0.4927], ["C", 0.1667, 0.6667, 0.4788], ["C", 0.3333, 0.0, 0.4788], ["C", 0.1667, 0.1667, 0.4788], ["C", 0.3333, 0.5, 0.4788], ["C", 0.5, 0.8333, 0.4788], ["C", 0.5, 0.3333, 0.4788], ["C", 0.6667, 0.6667, 0.4788], ["C", 0.8333, 0.0, 0.4788], ["C", 0.6667, 0.1667, 0.4788], ["C", 0.8333, 0.5, 0.4788], ["C", 0.0, 0.8333, 0.4788], ["C", 0.0, 0.3333, 0.4788], ["Si", 0.1667, 0.6667, 0.4372], ["Si", 0.3333, 0.0, 0.4372], ["Si", 0.1667, 0.1667, 0.4372], ["Si", 0.3333, 0.5, 0.4372], ["Si", 0.5, 0.8333, 0.4372], ["Si", 0.5, 0.3333, 0.4372], ["Si", 0.6667, 0.6667, 0.4372], ["Si", 0.8333, 0.0, 0.4372], ["Si", 0.6667, 0.1667, 0.4372], ["Si", 0.8333, 0.5, 0.4372], ["Si", 0.0, 0.8333, 0.4372], ["Si", 0.0, 0.3333, 0.4372], ["C", 1.0, 0.5, 0.4235], ["C", 0.1667, 0.8333, 0.4235], ["C", 0.0, 0.0, 0.4235], ["C", 0.1667, 0.3333, 0.4235], ["C", 0.3333, 0.6667, 0.4235], ["C", 0.3333, 0.1667, 0.4235], ["C", 0.5, 0.5, 0.4235], ["C", 0.6667, 0.8333, 0.4235], ["C", 0.5, 1.0, 0.4235], ["C", 0.6667, 0.3333, 0.4235], ["C", 0.8333, 0.6667, 0.4235], ["C", 0.8333, 0.1667, 0.4235], ["Si", 1.0, 0.5, 0.3818], ["Si", 0.1667, 0.8333, 0.3818], ["Si", 0.0, 0.0, 0.3818], ["Si", 0.1667, 0.3333, 0.3818], ["Si", 0.3333, 0.6667, 0.3818], ["Si", 0.3333, 0.1667, 0.3818], ["Si", 0.5, 0.5, 0.3818], ["Si", 0.6667, 0.8333, 0.3818], ["Si", 0.5, 1.0, 0.3818], ["Si", 0.6667, 0.3333, 0.3818], ["Si", 0.8333, 0.6667, 0.3818], ["Si", 0.8333, 0.1667, 0.3818], ["C", 0.1667, 0.6667, 0.3679], ["C", 0.3333, 0.0, 0.3679], ["C", 0.1667, 0.1667, 0.3679], ["C", 0.3333, 0.5, 0.3679], ["C", 0.5, 0.8333, 0.3679], ["C", 0.5, 0.3333, 0.3679], ["C", 0.6667, 0.6667, 0.3679], ["C", 0.8333, 0.0, 0.3679], ["C", 0.6667, 0.1667, 0.3679], ["C", 0.8333, 0.5, 0.3679], ["C", 0.0, 0.8333, 0.3679], ["C", 0.0, 0.3333, 0.3679], ["H", 0.1667, 0.6667, 0.3443], ["H", 0.3333, 0.0, 0.3443], ["H", 0.1667, 0.1667, 0.3443], ["H", 0.3333, 0.5, 0.3443], ["H", 0.5, 0.8333, 0.3443], ["H", 0.5, 0.3333, 0.3443], ["H", 0.6667, 0.6667, 0.3443], ["H", 0.8333, 0.0, 0.3443], ["H", 0.6667, 0.1667, 0.3443], ["H", 0.8333, 0.5, 0.3443], ["H", 0.0, 0.8333, 0.3443], ["H", 0.0, 0.3333, 0.3443], ["Si", 0.001, 0.5007, 0.0], ["Si", 0.1678, 0.836, 0.001], ["Si", 0.0008, 0.0017, 0.001], ["Si", 0.1673, 0.334, 0.0008], ["Si", 0.3302, 0.6677, 0.9987], ["Si", 0.3335, 0.1674, 0.0014], ["Si", 0.4987, 0.4978, 0.0009], ["Si", 0.6713, 0.835, 0.999], ["Si", 0.4994, 0.0013, 0.9993], ["Si", 0.664, 0.3351, 0.9991], ["Si", 0.831, 0.6677, 0.0009], ["Si", 0.8369, 0.1681, 0.9991], ["C", 0.1662, 0.6682, 0.0139], ["C", 0.3345, 0.0009, 0.0149], ["C", 0.1674, 0.1678, 0.0145], ["C", 0.3329, 0.5023, 0.0131], ["C", 0.5013, 0.8338, 0.0116], ["C", 0.4993, 0.3326, 0.0149], ["C", 0.665, 0.6672, 0.0142], ["C", 0.8337, 0.0012, 0.0141], ["C", 0.6684, 0.1682, 0.0119], ["C", 0.8334, 0.5006, 0.013], ["C", 0.9998, 0.8342, 0.0137], ["C", 0.0003, 0.3345, 0.0141], ["Si", 0.1666, 0.6668, 0.0554], ["Si", 0.3337, 0.0001, 0.0558], ["Si", 0.1668, 0.1669, 0.0558], ["Si", 0.333, 0.5005, 0.0552], ["Si", 0.5002, 0.8331, 0.0546], ["Si", 0.4999, 0.3329, 0.0558], ["Si", 0.6661, 0.6669, 0.0555], ["Si", 0.8331, 0.0002, 0.0554], ["Si", 0.6671, 0.167, 0.0547], ["Si", 0.8332, 0.4998, 0.0551], ["Si", 0.9999, 0.8335, 0.0555], ["Si", 0.9997, 0.3333, 0.0554], ["C", 0.1667, 0.5, 0.0692], ["C", 0.3333, 0.8333, 0.0692], ["C", 0.1667, 1.0, 0.0692], ["C", 0.3333, 0.3333, 0.0692], ["C", 0.5, 0.6667, 0.0692], ["C", 0.5, 0.1667, 0.0692], ["C", 0.6667, 0.5, 0.0692], ["C", 0.8333, 0.8333, 0.0692], ["C", 0.6667, 1.0, 0.0692], ["C", 0.8333, 0.3333, 0.0692], ["C", 0.0, 0.6667, 0.0692], ["C", 0.0, 0.1667, 0.0692], ["Si", 0.1667, 0.5, 0.1109], ["Si", 0.3333, 0.8333, 0.1109], ["Si", 0.1667, 1.0, 0.1109], ["Si", 0.3333, 0.3333, 0.1109], ["Si", 0.5, 0.6667, 0.1109], ["Si", 0.5, 0.1667, 0.1109], ["Si", 0.6667, 0.5, 0.1109], ["Si", 0.8333, 0.8333, 0.1109], ["Si", 0.6667, 1.0, 0.1109], ["Si", 0.8333, 0.3333, 0.1109], ["Si", 0.0, 0.6667, 0.1109], ["Si", 0.0, 0.1667, 0.1109], ["C", 0.1667, 0.6667, 0.1248], ["C", 0.3333, 0.0, 0.1248], ["C", 0.1667, 0.1667, 0.1248], ["C", 0.3333, 0.5, 0.1248], ["C", 0.5, 0.8333, 0.1248], ["C", 0.5, 0.3333, 0.1248], ["C", 0.6667, 0.6667, 0.1248], ["C", 0.8333, 0.0, 0.1248], ["C", 0.6667, 0.1667, 0.1248], ["C", 0.8333, 0.5, 0.1248], ["C", 0.0, 0.8333, 0.1248], ["C", 0.0, 0.3333, 0.1248], ["Si", 0.1667, 0.6667, 0.1664], ["Si", 0.3333, 0.0, 0.1664], ["Si", 0.1667, 0.1667, 0.1664], ["Si", 0.3333, 0.5, 0.1664], ["Si", 0.5, 0.8333, 0.1664], ["Si", 0.5, 0.3333, 0.1664], ["Si", 0.6667, 0.6667, 0.1664], ["Si", 0.8333, 0.0, 0.1664], ["Si", 0.6667, 0.1667, 0.1664], ["Si", 0.8333, 0.5, 0.1664], ["Si", 0.0, 0.8333, 0.1664], ["Si", 0.0, 0.3333, 0.1664], ["C", 1.0, 0.5, 0.1801], ["C", 0.1667, 0.8333, 0.1801], ["C", 0.0, 0.0, 0.1801], ["C", 0.1667, 0.3333, 0.1801], ["C", 0.3333, 0.6667, 0.1801], ["C", 0.3333, 0.1667, 0.1801], ["C", 0.5, 0.5, 0.1801], ["C", 0.6667, 0.8333, 0.1801], ["C", 0.5, 1.0, 0.1801], ["C", 0.6667, 0.3333, 0.1801], ["C", 0.8333, 0.6667, 0.1801], ["C", 0.8333, 0.1667, 0.1801], ["Si", 1.0, 0.5, 0.2218], ["Si", 0.1667, 0.8333, 0.2218], ["Si", 0.0, 0.0, 0.2218], ["Si", 0.1667, 0.3333, 0.2218], ["Si", 0.3333, 0.6667, 0.2218], ["Si", 0.3333, 0.1667, 0.2218], ["Si", 0.5, 0.5, 0.2218], ["Si", 0.6667, 0.8333, 0.2218], ["Si", 0.5, 1.0, 0.2218], ["Si", 0.6667, 0.3333, 0.2218], ["Si", 0.8333, 0.6667, 0.2218], ["Si", 0.8333, 0.1667, 0.2218], ["C", 0.1667, 0.6667, 0.2357], ["C", 0.3333, 0.0, 0.2357], ["C", 0.1667, 0.1667, 0.2357], ["C", 0.3333, 0.5, 0.2357], ["C", 0.5, 0.8333, 0.2357], ["C", 0.5, 0.3333, 0.2357], ["C", 0.6667, 0.6667, 0.2357], ["C", 0.8333, 0.0, 0.2357], ["C", 0.6667, 0.1667, 0.2357], ["C", 0.8333, 0.5, 0.2357], ["C", 0.0, 0.8333, 0.2357], ["C", 0.0, 0.3333, 0.2357], ["H", 0.1667, 0.6667, 0.2593], ["H", 0.3333, 0.0, 0.2593], ["H", 0.1667, 0.1667, 0.2593], ["H", 0.3333, 0.5, 0.2593], ["H", 0.5, 0.8333, 0.2593], ["H", 0.5, 0.3333, 0.2593], ["H", 0.6667, 0.6667, 0.2593], ["H", 0.8333, 0.0, 0.2593], ["H", 0.6667, 0.1667, 0.2593], ["H", 0.8333, 0.5, 0.2593], ["H", 0.0, 0.8333, 0.2593], ["H", 0.0, 0.3333, 0.2593], ["O", 0.9885, 0.6718, 0.679], ["O", 0.4245, 0.9385, 0.8423], ["Ge", 0.5649, 0.1609, 0.7568], ["Ge", 0.3704, 0.404, 0.6639], ["O", 0.6299, 0.7376, 0.8441], ["Ge", 0.5832, 0.3165, 0.6954], ["O", 0.0386, 0.1495, 0.9122], ["O", 0.0521, 0.7777, 0.861], ["O", 0.984, 0.0629, 0.8556], ["O", 0.2052, 0.826, 0.8089], ["O", 0.6149, 0.928, 0.8084], ["O", 0.0089, 0.5007, 0.9638], ["O", 0.3419, 0.5165, 0.6872], ["O", 0.6832, 0.3706, 0.6386], ["Ta", 0.6027, 0.9489, 0.6714], ["O", 0.1701, 0.9331, 0.6879], ["O", 0.8174, 0.1655, 0.64], ["O", 0.5573, 0.8219, 0.7024], ["O", 0.0588, 0.3576, 0.6816], ["O", 0.4167, 0.312, 0.689], ["Ta", 0.7415, 0.0355, 0.7794], ["Ge", 0.7681, 0.7652, 0.9399], ["O", 0.374, 0.1466, 0.8544], ["Ge", 0.5838, 0.715, 0.7517], ["Ge", 0.3299, 0.0047, 0.9492], ["O", 0.3926, 0.8823, 0.6844], ["O", 0.6187, 0.2002, 0.8944], ["O", 0.2085, 0.366, 0.8656], ["Ge", 0.0891, 0.6875, 0.8325], ["O", 0.736, 0.2093, 0.7725], ["Ge", 0.0426, 0.2179, 0.877], ["O", 0.3296, 0.1552, 0.965], ["O", 0.6503, 0.8537, 0.6414], ["O", 0.7925, 0.5202, 0.9189], ["O", 0.8566, 0.672, 0.6375], ["Ge", 0.8033, 0.6796, 0.7103], ["Ge", 0.8767, 0.2543, 0.6746], ["O", 0.6921, 0.8439, 0.9625], ["O", 0.645, 0.6243, 0.73], ["O", 0.4477, 0.1234, 0.7877], ["Ta", 0.5406, 0.8537, 0.8497], ["O", 0.6225, 0.6289, 0.9204], ["Ge", 0.7385, 0.1971, 0.8691], ["Ge", 0.2394, 0.5406, 0.8759], ["O", 0.6876, 0.0105, 0.8697], ["O", 0.1709, 0.8519, 0.6383], ["Ge", 0.4047, 0.8275, 0.7247], ["O", 0.9458, 0.5597, 0.8106], ["Ge", 0.157, 0.5912, 0.9402], ["O", 0.7064, 0.5158, 0.687], ["O", 0.4599, 0.3182, 0.9081], ["O", 0.9028, 0.8162, 0.9122], ["Ge", 0.2, 0.5394, 0.6744], ["Ge", 0.0129, 0.1691, 0.9487], ["Ge", 0.4401, 0.1644, 0.8897], ["O", 0.407, 0.7017, 0.8754], ["Ta", 0.9448, 0.673, 0.8966], ["O", 0.9201, 0.2833, 0.8786], ["Ge", 0.0063, 0.8427, 0.6615], ["O", 0.4858, 0.9885, 0.6384], ["O", 0.1798, 0.8499, 0.9646], ["O", 0.4144, 0.7006, 0.7492], ["O", 0.769, 0.0903, 0.693], ["O", 0.8575, 0.1689, 0.9628], ["O", 0.1509, 0.578, 0.848], ["O", 0.5766, 0.6438, 0.7868], ["O", 0.82, 0.6707, 0.965], ["O", 0.803, 0.3616, 0.6862], ["O", 0.9217, 0.0949, 0.7973], ["Ge", 0.1125, 0.7573, 0.712], ["O", 0.4829, 0.0027, 0.9631], ["O", 0.7202, 0.2659, 0.8349], ["O", 0.6498, 0.3429, 0.9635], ["O", 0.8799, 0.8181, 0.8125], ["O", 0.4974, 0.4822, 0.9656], ["O", 0.2863, 0.6357, 0.6409], ["O", 0.3256, 0.0111, 0.9111], ["O", 0.9505, 0.7045, 0.7329], ["O", 0.3134, 0.6675, 0.9623], ["O", 0.6667, 0.5048, 0.8229], ["O", 0.1665, 0.0559, 0.8119], ["Ge", 0.9883, 0.0045, 0.8198], ["Ta", 0.326, 0.0243, 0.8193], ["O", 0.189, 0.6407, 0.7037], ["O", 0.257, 0.848, 0.7374], ["O", 0.1071, 0.6899, 0.9161], ["O", 0.0009, 0.979, 0.6397], ["Ge", 0.6958, 0.679, 0.8154], ["Ge", 0.3443, 0.007, 0.6643], ["Ge", 0.7941, 0.4561, 0.8327], ["O", 0.5208, 0.1374, 0.6831], ["O", 0.1597, 0.3232, 0.9645], ["O", 0.0014, 0.0107, 0.9645], ["O", 0.582, 0.2997, 0.7346], ["Ge", 0.8383, 0.51, 0.6593], ["O", 0.8668, 0.8286, 0.6869], ["O", 0.9785, 0.4912, 0.6393], ["O", 0.2133, 0.3275, 0.6401], ["Ta", 0.6021, 0.4479, 0.9346], ["O", 0.3385, 0.1415, 0.6402], ["O", 0.7328, 0.8964, 0.7535], ["O", 0.5429, 0.9941, 0.7449], ["O", 0.853, 0.5133, 0.8684], ["O", 0.1816, 0.4915, 0.9126], ["O", 0.5097, 0.5088, 0.6392]]}, "definitions": "The barrier for holes is the channel's valence edge less the insulator's, and that for electrons is the insulator's conduction edge less the channel's. By our own rule, the glass's valence edge passes over one filled level for every 20 anions, which in oxides usually puts it 0.2 to 0.7 eV under the highest, and with nitrogen can put it further. Its conduction edge passes over up to as many empty levels that are spread over fewer than ten atoms.", "run_times": ["r²SCAN and HSE06 on the channel's crystal (8 atoms): 8 s on 16 vCPUs (Intel Xeon).", "melt, quench and vibrations of the glass with PET-MAD, 6 runs (124 atoms): 3,157 to 3,277 s each on 4 vCPUs (AMD EPYC).", "r²SCAN relaxation of the glass in the DFT code, 6 runs (124 atoms): 224 to 612 s each on 16 vCPUs (AMD EPYC).", "levels of the glass in the DFT code, once with HSE06 and twice with dielectric-dependent PBE0, 6 runs (124 atoms): 519 to 824 s each on 16 vCPUs (AMD EPYC).", "melt and quench of the insulator on the channel with PET-MAD, 10 runs (273 atoms): 649 to 1,565 s each on 16 vCPUs (AMD EPYC, Intel Xeon).", "r²SCAN relaxation of the stack in the DFT code, 10 runs (369 atoms): 189 to 391 s each on 16 vCPUs (AMD EPYC, Intel Xeon)."]}